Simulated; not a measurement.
{"formula": "CsCdAsO4", "space_group": "P2_1/m", "property": "refractive index and optical absorption", "method": {"name": "r²SCAN by independent particles, moved to HSE06's gap, without excitons, local fields, phonons or spin–orbit coupling", "program": "dft", "known_error": "In our tests on 54 crystals with direct gaps over 1.2 eV, it missed the refractive index measured below the gap by 3% on average, while Abbe numbers were about a quarter too high, and absorption near the edge was often only half the measured."}, "notes": ["The remaining notes are on the crystal's structure and ground state.", "The gap in r²SCAN is typically 20 to 30% too narrow, by our tests."], "caution": "The crystal's structure or ground state is in some doubt; see the notes after the results.", "values": {"refractive_index_at_long_wavelengths": 1.72, "electronic_permittivity": 2.97, "refractive_index_at_589_nm": 1.75, "refractive_index_at_589_nm_by_polarisation": {"along b": 1.73, "at 30° from c": 1.73, "at 12° from a": 1.78}, "birefringence_at_long_wavelengths": 0.045, "birefringence_at_589_nm": 0.046, "abbe_number": 42, "onset_of_direct_absorption_at_1_per_μm_eV": 4.82, "onset_above_band_gap_eV": 0.43, "onset_of_direct_absorption_at_10_per_μm_eV": 5.52, "direct_absorption_at_589_nm_per_μm": 0, "efficiency_of_an_ideal_solar_cell_0.5_μm_thick_by_direct_absorption_percent": 0.0}, "structure": {"cell": {"a": 5.693, "b": 5.955, "c": 7.877, "beta": 107.77}, "sites": [["Cs", "2e", 0.2063, 0.25, 0.4381], ["Cd", "2e", 0.2983, 0.25, 0.9652], ["As", "2e", 0.7503, 0.25, 0.8534], ["O", "2e", 0.9164, 0.25, 0.7087], ["O", "2e", 0.9547, 0.25, 0.0592], ["O", "4f", 0.4508, 0.5291, 0.1735]], "relaxed_in": "r²SCAN", "starting_structure": "a calculated one from the Alexandria database"}, "ground_state": {"method": "r²SCAN", "program": "dft", "energy_above_hull_meV_per_atom": 23, "magnetic_order": "none"}, "notes_on_the_results": {"notes": ["Every transition is moved up by 1.08 eV, which makes the least direct gap 4.43 eV, as in HSE06. The band gap in HSE06 is 4.38 eV, and without phonons nothing is absorbed between the two.", "The transition across r²SCAN's least direct gap, at Γ, is forbidden or nearly so: its Kane energy 2|p|²/m is under 0.01 eV. The first transition at that point whose mean Kane energy is 1 eV or more lies 0.39 eV higher.", "Direct absorption that is under 1 per μm, but can still matter in a thick piece, begins at the least direct gap of 4.43 eV.", "Some polarisation reaches 1 per μm at 4.66 eV, and at 5.27 eV all of them do, a spread of 0.62 eV. The first polarisation lies along b and the last at 19° from a, 90° apart.", "Up to 11 eV, the mean ε₂, smoothed by 0.1 eV, has a peak of 2.4 at 9.1 eV.", "The onsets share the error of HSE06's gap. In our tests on crystals other than halides to which it gave 4 to 6 eV, HSE06 missed 14 measured band gaps by 0.4 eV on average, nearly always too narrow, and 28 edges of absorption by as much, either way.", "The remaining notes are on the crystal's structure and ground state.", "The crystal lies 23 meV per atom above another structure of this formula, one built by analogy with a form of KCdAsO₄, in space group R-3."]}, "run_times": {"this_property": ["HSE06 single point with band energies (14 atoms, 24 k-points, bands at 5 k-points): 38 s on 16 vCPUs (Intel Xeon).", "r²SCAN single point with independent-particle optics, 2 runs (14 atoms, 72 k-points): 22 s (1 k-point for the optics, 25 empty bands) and 9.8 min (51 empty bands, k·p interpolation between the k-points) on 4 vCPUs (Intel Xeon).", "Together these used 51 vCPU-minutes."]}}